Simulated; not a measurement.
{"formula": "Ba2CaB6O12", "space_group": "R-3c", "property": "refractive index and optical absorption", "method": {"name": "r²SCAN by independent particles, moved to HSE06's gap, without excitons, local fields, phonons or spin–orbit coupling", "program": "dft", "known_error": "In our tests on 54 crystals with direct gaps over 1.2 eV, it missed the refractive index measured below the gap by 3% on average, while Abbe numbers were about a quarter too high, and absorption near the edge was often only half the measured."}, "notes": ["The onsets share the error of HSE06's gap. In our tests on 19 crystals other than halides to which it gave over 6 eV, HSE06 missed the measured gap, mostly an edge of absorption, by 0.65 eV on average, and was usually too narrow.", "The remaining notes are on the crystal's structure and ground state.", "The gap in r²SCAN is typically 20 to 30% too narrow, by our tests."], "structure": {"cell": {"a": 7.153, "c": 35.59}, "sites": [["Ba", "12c", 0, 0, 0.1462], ["Ca", "6a", 0, 0, 0.25], ["B", "36f", 0.0457, 0.2184, 0.4582], ["O", "36f", 0.0024, 0.2507, 0.7937], ["O", "36f", 0.0437, 0.2107, 0.5428]], "relaxed_in": "r²SCAN", "starting_structure": "a calculated one from the Materials Cloud three-dimensional crystals database, as copied in the data set Massive Atomic Diversity"}, "values": {"refractive_index_at_long_wavelengths": 1.65, "electronic_permittivity": 2.71, "refractive_index_at_589_nm": 1.66, "refractive_index_at_589_nm_by_polarisation": {"across c": 1.69, "along c": 1.6}, "birefringence_at_long_wavelengths": 0.082, "birefringence_at_589_nm": 0.085, "abbe_number": 69, "onset_of_direct_absorption_at_1_per_μm_eV": 7.3, "onset_above_band_gap_eV": 0.53, "onset_of_direct_absorption_at_10_per_μm_eV": 8.26, "direct_absorption_at_589_nm_per_μm": 0, "efficiency_of_an_ideal_solar_cell_0.5_μm_thick_by_direct_absorption_percent": 0.0}, "ground_state": {"method": "r²SCAN", "program": "dft", "energy_above_hull_meV_per_atom": 0, "magnetic_order": "none"}, "notes_on_the_results": {"notes": ["Every transition is moved up by 1.10 eV, which makes the least direct gap 6.91 eV, as in HSE06. The band gap in HSE06 is 6.77 eV, and without phonons nothing is absorbed between the two.", "The transition across r²SCAN's least direct gap, at Γ, is forbidden or nearly so: its Kane energy 2|p|²/m is under 0.01 eV. The first transition at that point whose mean Kane energy is 1 eV or more lies 0.42 eV higher.", "Direct absorption that is under 1 per μm, but can still matter in a thick piece, begins at the least direct gap of 6.91 eV.", "Some polarisation reaches 1 per μm at 7.24 eV, and at 7.33 eV all of them do, a spread of 0.08 eV. By axis, it is first reached at 7.33 eV across c and 7.24 eV along c.", "Up to 14 eV, the mean ε₂, smoothed, has peaks of 3.6 at 9.9 eV, 3.4 at 11.2 eV and 2.1 at 13.5 eV."]}, "run_times": {"this_property": ["HSE06 single point with band energies (42 atoms, 16 k-points, bands at 3 k-points): 41 s on 16 vCPUs (AMD EPYC).", "r²SCAN single point with independent-particle optics, 2 runs (42 atoms, 32 k-points): 34 s (1 k-point for the optics, 112 empty bands) and 27 min (155 empty bands) on 4 vCPUs (AMD EPYC).", "Together these used 2.0 vCPU-hours."]}}